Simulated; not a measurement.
{"formula": "Fr2PtPo2", "space_group": "Immm", "property": "effective masses", "method": {"name": "r²SCAN+rVV10 without spin–orbit coupling or phonons, as the bare bands' conductivity masses, averaged over each edge's carriers at 300 K", "program": "The DFT code and BoltzTraP2 26.3.1", "known_error": "Without spin–orbit coupling, masses in compounds of Tl, Pb, Bi, Po or At can be far off, and in our tests on two lead chalcogenides were about four times the measured ones or more."}, "notes": ["A carrier's mass is the harmonic mean over directions.", "The distance to the next band is the least at one k-point, among the states within 0.1 eV of the edge.", "Spin–orbit coupling on its heavy atoms can change the masses markedly.", "Coordinates of k are in the reciprocal axes of the conventional cell.", "The remaining notes are on the crystal's structure and ground state.", "Nearly all the compounds of Fr and Po from which the hull is built are copies of like elements' compounds, so a missing competing phase is likelier than usual.", "Without spin–orbit coupling, the gap in r²SCAN+rVV10 of a compound of Pb, Bi or Po can be far wider than the real one, as it is in PbTe and Bi₂Te₃.", "With spin–orbit coupling a gap in r²SCAN+rVV10 is usually too narrow, so it needn't be nearer the real one than the gap without."], "values": {"electron_mass_mₑ": 0.49, "electron_masses_by_direction_mₑ": {"along a": 0.33, "along b": 0.41, "along c": 1.5}, "electron_density_of_states_mass_mₑ": 1.4, "effective_density_of_conduction_states_at_300_K_per_cm3": 4.1e+19, "conduction_bottom_at": "near k = (0.26, 0.49, 0)", "distance_to_the_next_conduction_band_eV": 1.85, "hole_mass_mₑ": 0.77, "hole_masses_by_direction_mₑ": {"along b": 0.44, "along a": 1.1, "along c": 1.3}, "hole_density_of_states_mass_mₑ": 0.84, "effective_density_of_valence_states_at_300_K_per_cm3": 1.9e+19, "valence_top_at": "Γ", "distance_to_the_next_valence_band_eV": 0.29}, "structure": {"cell": {"a": 4.145, "b": 8.559, "c": 11.65}, "sites": [["Fr", "4i", 0, 0, 0.2956], ["Pt", "2b", 0, 0.5, 0.5], ["Po", "4g", 0, 0.2109, 0]], "relaxed_in": "r²SCAN+rVV10", "starting_structure": "a guess, made by putting other elements into another crystal's structure, with its cell estimated from like compounds, by learned potentials and a fit to DFT's volumes"}, "ground_state": {"method": "r²SCAN+rVV10", "program": "dft", "energy_above_hull_meV_per_atom": 0, "magnetic_order": "none"}, "run_times": {"this_property": ["r²SCAN+rVV10 single point with band energies, 2 runs (5 atoms, 135 k-points): 32 s (bands at 1 k-point) and 42 s (bands at 54 k-points) on 4 vCPUs (Intel Xeon).", "r²SCAN+rVV10 single point with band energies, 5 runs (5 atoms, 135 k-points): from 24 s (bands at 284 k-points) to 32 s (bands at 249 k-points) on 16 vCPUs (Intel Xeon), summing to 2.2 min.", "BoltzTraP2, band interpolation and Boltzmann transport (5 atoms, 3 bands, 799 irreducible k-points): 18 s on 4 vCPUs (AMD EPYC).", "Together these used 42 vCPU-minutes."]}}